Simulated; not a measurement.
{"formula": "SrCu2O2", "space_group": "I4_1/amd", "property": "pair of antisites", "of": {"defect": "Cu and Sr on each other's sites", "ends_as": "another defect, in which an exchanged atom lies far from the site that it was given", "charge": 0}, "method": {"name": "r²SCAN supercell, relaxed in a fixed cell", "program": "dft", "known_error": "It wasn't checked against measurement; in seven tests a larger cell changed it by up to 0.34 eV, and may change it by more where the two atoms aren't neighbours or leave their sites."}, "notes": ["Two nearby atoms of unlike elements, from among Cu and Sr, were exchanged in a supercell of 80 atoms that repeats every 10.9 Å, and all atoms were relaxed in the fixed cell.", "Only the neutral defect was calculated, though in a crystal with a gap a charged one may cost less.", "The remaining notes are on the crystal's structure and ground state.", "r²SCAN binds monovalent Cu in oxides too weakly against divalent Cu and the metal, by about 0.1 eV for each Cu atom in our test against measurement. So it makes Cu₂O unstable against CuO and Cu, though the real one is stable.", "r²SCAN puts Cu's and Ag's filled d levels too high, so such a compound's gap is typically 0.8 to 1.5 eV too narrow, and can close."], "caution": "Some of these results are doubtful; see the notes after them.", "values": {"energy_to_exchange_two_nearby_atoms_eV": 2.07}, "structure": {"origin_choice": 2, "cell": {"a": 5.459, "c": 9.795}, "sites": [["Sr", "4a", 0, 0.75, 0.125], ["Cu", "8d", 0, 0, 0.5], ["O", "8e", 0, 0.25, 0.1251]], "relaxed_in": "r²SCAN", "starting_structure": "a calculated one from the Materials Project"}, "ground_state": {"method": "r²SCAN", "program": "dft", "energy_above_hull_meV_per_atom": 29, "magnetic_order": "none"}, "notes_on_the_results": {"notes": ["The pair is Cu–Sr (3.29 Å), whose exchange takes 2.07 eV.", "The exchanged Sr ends 1.1 Å and the exchanged Cu ends 1.2 Å from the site that it was given, so the energy is that of what the swap turns into, and not of a plain pair of antisites. The distances that shorten by 0.4 Å or more, to under 3.6 Å, are 1 Cu–Sr from 3.67 to 2.75 Å, 1 Cu–O from 2.45 to 1.86 Å, 1 O–Sr from 3.29 to 2.46 Å, 1 Cu–O from 2.73 to 1.89 Å, 1 O–Sr from 3.29 to 2.59 Å, 2 Cu–Cu from 3.29 to 2.69 Å and 5 more, which may include new bonds. Besides, 1 Cu, 1 Sr and 1 O move by 0.6 to 1.2 Å.", "The crystal's gap in r²SCAN is 2.12 eV, and the swap leaves no level deep in it, and no free electrons or holes.", "A learned potential (PET-OMat) gave DFT its first guess, and found no other low minimum by pushing the atoms around this pair, leaving aside any in which it goes back."]}, "run_times": {"this_property": ["The learned potential PET-OMat, relaxations of a supercell with an antisite pair (80 atoms, 1 defect position): 56 s on 16 vCPUs (Intel Xeon).", "r²SCAN relaxation in a fixed cell, 2 runs (80 atoms, 9 k-points, 5 steps): 55 to 70 s each on 16 vCPUs (AMD EPYC).", "r²SCAN single point, 3 runs (80 atoms): from 46 s (16 k-points) to 81 s (9 k-points, spin-polarised) on 16 vCPUs (AMD EPYC), summing to 3.4 min.", "r²SCAN single point, 2 runs (10 atoms): 6 s (72 k-points) and 8 s (128 k-points) on 4 vCPUs (AMD EPYC).", "Together these used 1.7 vCPU-hours.", "Its runs, timed or not, include those on the perfect crystal."]}}